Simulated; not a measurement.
{"formula": "Mn5Ga2Si", "space_group": "I4/mmm", "property": "magnetocrystalline anisotropy and orbital moments", "method": {"name": "r²SCAN with spin–orbit coupling, in the projected form, by second variation, summed by tetrahedra, without the spins' canting", "program": "dft", "known_error": "On 20 ferromagnetic metals in our tests, given their measured structures and orders, it had the measured easy direction for 16 and the anisotropy constant within a factor of two for 10, but another order can reverse its sign. r²SCAN has no unique form for spins that can tilt. On 60 random magnets with small cells, in the DFT code but with smearing, older PAW data and coarser k-meshes, the spin–orbit part in its multicollinear form, which we trust less, differed from the projected form's by a median of 21%, and had the other sign for 6."}, "notes": ["The anisotropy field is 2K/M, the magnetic hardness is √(K/μ₀M²), and the bound on the energy product is for a coercivity as large as that field.", "The anisotropy is for 0 K, and includes the dipolar energy. We haven't tested the orbital moments against measurements.", "The remaining notes are on the crystal's structure and ground state.", "r²SCAN can give a metal moments that are too large, or that the real one lacks, and can choose the wrong order.", "r²SCAN's large moments on Mn made several metals' volumes over 5% too large in our tests."], "caution": "The crystal's structure or ground state is in some doubt; see the notes after the results.", "structure": {"cell": {"a": 3.744, "c": 14.625}, "sites": [["Mn", "2a", 0, 0, 0], ["Mn", "8g", 0, 0.5, 0.1214], ["Ga", "4e", 0, 0, 0.2485], ["Si", "2b", 0, 0, 0.5]], "relaxed_in": "r²SCAN", "starting_structure": "a calculated one from the Alexandria database"}, "values": {"anisotropy_constant_MJ_per_m3": 1.88, "anisotropy_energy_meV_per_magnetic_atom": 0.24, "easy_axis": "c", "direction_is_clear_of_the_k_point_error": true, "anisotropy_field_T": 6.2, "magnetic_hardness_parameter": 2.02, "bound_on_the_energy_product_kJ_per_m3": 115, "spin_magnetisation_T": 0.76, "orbital_moments_μB": {"spins along c": {"Mn1": 0.012, "Mn2": 0.016, "Ga": -0.001}, "spins along a": {"Mn1": 0.009, "Mn2": 0.015, "Ga": -0.002}}}, "ground_state": {"method": "r²SCAN", "program": "dft", "energy_above_hull_meV_per_atom": 48, "magnetic_order": "ferrimagnetic", "kind_of_order_is_decided_in_this_method": false}, "notes_on_the_results": {"notes": ["In the calculated order, spins are opposed in all of the Mn1–Mn2 pairs at 2.58 Å and in none of the Mn2–Mn2 pairs at 2.65 Å. An element's sites are numbered as they come in the structure. The real crystal's pattern can be another.", "Spin–orbit coupling is added to the collinear state by second variation. In r²SCAN the spin moments within atomic spheres are Mn1 −3.52, Mn2 2.64, Ga −0.11, Si −0.10 μB.", "The easy axis is c. Spins at right angles to it, along a, cost 0.241 meV per magnetic atom more, so K = 1.88 MJ/m³, to within about 0.01 from the k-points and how they are summed.", "In meV per magnetic atom, the energy along a less that along c is made of +0.304 from spin–orbit coupling in second variation with smearing, +0.002 from removing the smearing and −0.065 from the dipolar fields between the atoms (without a sample's shape). Half the change in each element's spin–orbit energy is Mn +0.281, Ga +0.019, Si +0.001. That splits what two elements cause together equally between them, and would add up to the first part if second order were exact.", "Orbital moments are means over a site's atoms, projected on orthogonalised (Löwdin) atomic orbitals, in second variation, and positive where parallel to the atom's spin.", "The dipolar part is summed over the spin density of the run without spin–orbit coupling. It leaves out each atom's field on itself, taking an atom to be all the points that lie nearest to it. With touching spheres as the atoms, it would be −0.063 meV per magnetic atom, in place of −0.065.", "In its projected form, r²SCAN sees the spin density only along the direction that is being tested, so a tilt of the spins away from that direction has no exchange field. Symmetry lets the spins cant when they lie along some of these directions. The projected form leaves out the energy of that canting, which can exceed the whole anisotropy, and reverse its sign.", "The finest k-mesh has 4,096 points. The directions' energies are summed on it by tetrahedra, which have no smearing but converge more slowly with the k-mesh. The density, the spin and orbital moments and the elements' shares have a Gaussian smearing of 0.1 eV. The PAW data and the cutoff, of 528 eV, are the defaults of the DFT code.", "The remaining notes are on the crystal's structure and ground state.", "The magnetic order is undecided, since the lowest states are too close to rank with confidence."]}, "run_times": {"this_property": ["r²SCAN single point (8 atoms, 512 k-points, spin-polarised): 16 s on 4 vCPUs (Intel Xeon).", "NumPy and SciPy, dipolar sum over the spin density: 4 s on 4 vCPUs (Intel Xeon).", "r²SCAN single point with force-theorem magnetic anisotropy, continued from the converged state, 2 runs (8 atoms, 512 k-points, spin-polarised): 40 s and 2.5 min (4,096-point k-mesh for the non-self-consistent bands) on 4 vCPUs (Intel Xeon).", "Together these used 14 vCPU-minutes."]}}